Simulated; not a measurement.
{"formula": "Ca2Pt2AlSn3", "space_group": "Cm", "property": "relaxed structure and formation energy", "method": {"name": "r²SCAN", "program": "our DFT code", "known_error": "On alloys and other crystals with few anions or none in our tests, it missed measured formation enthalpies by 0.05 eV per atom and volumes by 1.5% on average. Its competing phases and elements may have used any of our builds. Put on one zero, their energies agreed within 0.13 meV per atom in nine of ten, but about one magnetic run in fifty ended in another state."}, "notes": ["A learned potential took the relaxation's first steps, and DFT finished it. No distortion of lower symmetry was looked for, except any that an order of spins or orbitals brings, so the crystal may be unstable against one.", "The values with spin–orbit coupling rest on a further run, with no atom moved. All the others leave it out. In our tests on six compounds, our DFT code and VASP differed by 0.01 eV per atom on average in the coupling's effect on the formation energy.", "The hull is built from a list of measured and predicted phases of these elements, in the same method. Most of those were relaxed by a learned potential and then loosely by DFT, which in a few left the potential's cell as it was.", "In our tests the cohesive energies of 22 transition metals missed by 0.4 eV per atom on average, and a compound carries its elements' errors in proportion.", "The states at the Fermi level are averaged over about 0.1 eV.", "A label such as Ca1 counts that element's sites, in the structure's order.", "The formation energy is relative to fcc Ca, fcc Pt, fcc Al and grey Sn.", "Our list of phases has no other structure of this formula, so none was compared.", "r²SCAN puts grey tin, the reference for Sn, about 0.1 eV per atom too far below white tin, the metal (against the real difference in Mehl et al., arXiv:2010.07168). So a metal's formation energy can be about 0.1 eV too high for each Sn atom, as our fit to measured intermetallics also finds, with a wide scatter. That changes its energy above the hull only where elemental Sn is a competing phase."], "structure": {"cell": {"a": 10.893, "b": 4.349, "c": 7.412, "beta": 89.62}, "sites": [["Ca", "2a", 0, 0, 0], ["Ca", "2a", 0.1357, 0, 0.5195], ["Pt", "2a", 0.2706, 0, 0.9869], ["Pt", "2a", 0.8486, 0, 0.5037], ["Al", "2a", 0.7323, 0, 0.8055], ["Sn", "2a", 0.4207, 0, 0.2935], ["Sn", "2a", 0.4301, 0, 0.7038], ["Sn", "2a", 0.7012, 0, 0.1995]], "relaxed_in": "r²SCAN", "before_relaxation": {"source": "a calculated one from the Open Quantum Materials Database", "space_group": "Cm", "cell": {"a": 10.886, "b": 4.374, "c": 7.509, "beta": 90.07}, "sites": [["Ca", "2a", 0, 0, 0], ["Ca", "2a", 0.1389, 0, 0.5204], ["Pt", "2a", 0.2723, 0, 0.9842], ["Pt", "2a", 0.8505, 0, 0.5066], ["Al", "2a", 0.7303, 0, 0.8044], ["Sn", "2a", 0.4225, 0, 0.2941], ["Sn", "2a", 0.4356, 0, 0.7053], ["Sn", "2a", 0.7027, 0, 0.2]]}}, "values": {"formation_energy_eV_per_atom": -0.824, "energy_above_hull_meV_per_atom": 42, "cohesive_energy_eV_per_atom": 4.44, "band_gap_eV": 0.0, "states_at_fermi_level_per_eV_per_atom": 0.28, "unenhanced_sommerfeld_coefficient_mJ_per_K2_per_mol_of_atoms": 0.65, "density_g_per_cm3": 8.07, "volume_Å3_per_atom": 21.95, "magnetic_order": "none", "formation_energy_with_spin_orbit_eV_per_atom": -0.812, "band_gap_with_spin_orbit_eV": 0.0, "states_at_fermi_level_with_spin_orbit_per_eV_per_atom": 0.25, "dimensions_of_bonding": 3, "is_polar": true, "nearest_neighbours_Å": {"Pt–Al": 2.56, "Pt–Sn": 2.71, "Ca–Pt": 2.95}, "neighbours": {"Ca1": "3 Pt (1 at 2.95 and 2 at 3.31 Å), 7 Sn (4 at 3.19, 2 at 3.43 and 1 at 3.57 Å), 3 Al (1 at 3.26 and 2 at 3.63 Å) and 1 Ca at 3.85 Å", "Ca2": "3 Pt (1 at 3.13 and 2 at 3.18 Å), 2 Al at 3.22 Å, 8 Sn at 3.29 to 3.62 Å and 1 Ca at 3.85 Å [1 more Pt at 3.77 Å]", "Pt1": "2 Al at 2.59 Å, 4 Sn (1 at 2.71, 2 at 2.79 and 1 at 2.81 Å) and 3 Ca (1 at 2.95 and 2 at 3.31 Å)", "Pt2": "1 Al at 2.56 Å, 5 Sn (3 at 2.78 and 2 at 2.79 Å) and 3 Ca (1 at 3.13 and 2 at 3.18 Å)", "Al": "3 Pt (1 at 2.56 and 2 at 2.59 Å), 4 Sn (1 at 2.94, 2 at 3.15 and 1 at 3.38 Å) and 5 Ca (2 at 3.22, 1 at 3.26 and 2 at 3.63 Å)", "Sn1": "3 Pt (2 at 2.79 and 1 at 2.81 Å), 4 Sn (1 at 3.04, 1 at 3.13 and 2 at 3.31 Å) and 5 Ca (2 at 3.19, 1 at 3.52 and 2 at 3.62 Å)", "Sn2": "3 Pt (1 at 2.71 and 2 at 2.78 Å), 1 Sn at 3.04 Å, 3 Al (2 at 3.15 and 1 at 3.38 Å) and 5 Ca (2 at 3.19, 2 at 3.40 and 1 at 3.49 Å)", "Sn3": "3 Pt (1 at 2.78 and 2 at 2.79 Å), 1 Al at 2.94 Å, 3 Sn (1 at 3.13 and 2 at 3.31 Å) and 5 Ca (2 at 3.29, 2 at 3.43 and 1 at 3.57 Å)"}, "lowest_mixture_of_other_formulas": [{"formula": "CaPtSn", "space_group": "Pnma", "share_of_atoms": 0.406, "formation_energy_eV_per_atom": -1.0, "structure_is_from": "the Materials Project"}, {"formula": "CaSn2", "space_group": "R-3m", "share_of_atoms": 0.281, "formation_energy_eV_per_atom": -0.548, "structure_is_by_analogy": true}, {"formula": "Pt2Al3", "space_group": "P-3m1", "share_of_atoms": 0.208, "formation_energy_eV_per_atom": -1.083, "structure_is_from": "the Materials Project"}, {"formula": "Ca2Pt3Sn5", "space_group": "Pnma", "share_of_atoms": 0.104, "formation_energy_eV_per_atom": -0.773, "structure_is_from": "the Materials Project"}], "energy_above_that_mixture_meV_per_atom": 42}, "notes_on_the_results": {"notes": ["No moments survive from a start with parallel spins."]}, "run_times": {"relaxation_and_ground_state": ["The learned potential PET-MAD, first guess at the structure, which DFT may not use (8 atoms): 12 s on 4 vCPUs (AMD EPYC).", "Our DFT code, r²SCAN single point, 3 runs (8 atoms): from 17 s (60 k-points, spin-polarised) to 27 s (200 k-points, spin-polarised, light settings) on 4 vCPUs (AMD EPYC), summing to 61 s.", "Our DFT code, r²SCAN single point (8 atoms, 540 k-points): 15 s on 16 vCPUs (AMD EPYC).", "Our DFT code, r²SCAN relaxation, 2 runs (8 atoms): 20 s (225 k-points, 7 steps) and 27 s (540 k-points, 6 steps) on 16 vCPUs (AMD EPYC).", "Our DFT code, r²SCAN single point with band energies (8 atoms, 288 k-points, bands at 353 k-points): 17 s on 16 vCPUs (AMD EPYC).", "Our DFT code, r²SCAN single point with density of states (8 atoms, 108 k-points, 864-point k-mesh for the density of states): 13 s on 16 vCPUs (AMD EPYC).", "Our DFT code, r²SCAN+SOC single point with density of states (8 atoms, 108 k-points, 864-point k-mesh for the density of states): 51 s on 16 vCPUs (AMD EPYC).", "Together these used 43 vCPU-minutes."]}}